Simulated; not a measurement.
{"formula": "Ni4RhAl5", "space_group": "P4/mmm", "property": "orbital make-up of the electronic states", "method": {"name": "r²SCAN, with Löwdin's projections of the states", "program": "our DFT code", "known_error": "In our tests on 61 crystals, our DFT code and VASP agreed within 0.05 eV on a centre and 1 point on a share nine times in ten, but another choice of orbitals often changes a share by 10 to 60% of itself, and typically moves a centre by 0.1 eV, or by 0.3 for an early metal's d and 0.7 for a metal's p."}, "notes": ["Our DFT code projects the states on free atoms' orbitals, made orthogonal by Löwdin's method, and our own script averages over energy, so counts and shares are approximate.", "A shell's centre is the mean energy of the middle 80% of its filled states, over all its element's atoms, and its marks are the means around their 10% and 90% points. Its count includes its share of the bonds, so a formally empty shell has one too.", "Energies are from the Fermi level, and states are counted down to −12 eV, or −17 for Al 3p. A shell may have gaps between its marks, so its centre is a mean and needn't be a level. Weight in a distant band can pull a mark far out, and the centre too.", "Densities of states are of both spins, and are converged to about 5%, except beside narrow peaks and in dips. Those at the Fermi level are averaged over about 0.1 eV, so beside a steep edge they take in its tail.", "The rest of the states lies in shells that aren't named, such as most elements' outer s, or in no orbital, as between the atoms. Most metals' empty p shells aren't projected on, so their neighbours' counts and shares take in part of that weight."], "structure": {"cell": {"a": 2.892, "c": 14.414}, "sites": [["Ni", "2g", 0, 0, 0.2052], ["Ni", "2g", 0, 0, 0.4016], ["Rh", "1a", 0, 0, 0], ["Al", "1d", 0.5, 0.5, 0.5], ["Al", "2h", 0.5, 0.5, 0.1073], ["Al", "2h", 0.5, 0.5, 0.3037]], "relaxed_in": "r²SCAN", "starting_structure": "a calculated one from the Alexandria database"}, "values": {"filled_shells": {"Ni 3d": {"electrons_per_atom": 9.0, "centre_eV": -2.41, "lower_mark_eV": -4.1, "upper_mark_eV": -1.1}, "Rh 4d": {"electrons_per_atom": 8.5, "centre_eV": -3.44, "lower_mark_eV": -5.9, "upper_mark_eV": -1.7}, "Al 3p": {"electrons_per_atom": 2.3, "centre_eV": -4.6, "lower_mark_eV": -8.4, "upper_mark_eV": -1.3}}, "states_at_the_fermi_level_per_eV_per_atom": 0.37, "mean_states_per_eV_per_atom_in_ranges_from_the_fermi_level": {"−1.5 to 0 eV": 0.44, "−0.3 to 0 eV": 0.41, "0 to 0.3 eV": 0.33, "0 to 1.5 eV": 0.28}, "shares_at_the_fermi_level_percent": {"Ni 3d": 49, "Al 3p": 30, "Rh 4d": 9, "the rest": 13}, "states_at_the_fermi_level_per_eV_per_atom_of_its_element": {"Ni 3d": 0.46, "Rh 4d": 0.34, "Al 3p": 0.22}}, "ground_state": {"method": "r²SCAN", "program": "our DFT code", "energy_above_hull_meV_per_atom": 11, "magnetic_order": "none"}, "notes_on_the_results": {"notes": ["Within 1.5 eV of the Fermi level the density of states, per eV and atom and averaged over about 0.1 eV, is highest (0.69) at −0.50 eV. It stays above half of that from −0.83 to +0.13 eV. Within 1.5 eV of the Fermi level it is lowest (0.20) at the upper end of that range."]}, "run_times": {"this_property": ["Our DFT code, r²SCAN single point with density of states (10 atoms, 432 k-points, 2,645-point k-mesh for the density of states): 14 s on 16 vCPUs (AMD EPYC)."]}}